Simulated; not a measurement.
{"formula": "Pd12GaBi3", "space_group": "P4/mmm", "property": "optical response and colour of a metal", "method": {"name": "r²SCAN", "program": "dft", "known_error": "In our tests on 21 metals, its reflectance near 633 nm missed the measured one by 4 percentage points in the median, but by 19 to 28 in copper, TiN and AuAl₂, and in an earlier test by 38 in VN."}, "notes": ["The spectrum is that of independent particles, without local fields or spin–orbit coupling. The free electrons' damping isn't calculated, but taken as 0.1 eV. The transitions between bands are smeared by 0.1 eV, and their lifetimes, which would smooth peaks and dips, are left out.", "A reflectance is a flat surface's at normal incidence, and the colour is that of its mirror reflection in daylight. They and ε are means over polarisations. The film is free-standing and has that mean ε, and the sunlight is AM1.5G. The sphere is far smaller than the wavelength, and a value for a range is a mean over photon energy.", "The lowest plasmon is taken as the first energy at which ε₁ rises through zero with an ε₂ under 2, or under 5 if that zero is sharp."], "values": {"unscreened_plasma_energy_of_free_electrons_eV": 3.15, "least_unscreened_plasma_energy_over_polarisations_eV": 2.55, "polarisation_of_plasmon_and_onset": "across c", "lowest_plasmon_eV": null, "interband_onset_eV": null, "reflectance_percent": {"450 nm": 65, "550 nm": 67, "633 nm": 65, "650 nm": 65}, "permittivity_at_633_nm": {"ε1": -3.7, "ε2": 38}, "interband_ε2": {"0.5 eV": 32, "0.75 eV": 28, "1 eV": 38, "1.25 eV": 40, "1.5 eV": 40, "2 eV": 38, "3 eV": 12, "5 eV": 7.1}, "plasmonic_quality_−ε1/ε2_at_633_nm": 0.1, "colour_CIELAB": {"L*": 85, "a*": -1, "b*": 1, "C*": 1}, "sunlight_absorbed_by_an_opaque_piece_percent": 37, "daylight_through_a_10_nm_film_percent": 13, "width_of_hyperbolic_range_eV": 0.0, "absorption_of_a_small_sphere_in_water_um2_per_um3": {"400 to 700 nm": 12, "700 to 1350 nm": 3.0}, "mean_interband_ε2_from_800_to_2500_nm": 35}, "structure": {"cell": {"a": 4.068, "c": 16.03}, "sites": [["Pd", "1a", 0, 0, 0], ["Pd", "1b", 0, 0, 0.5], ["Pd", "2g", 0, 0, 0.2452], ["Pd", "4i", 0, 0.5, 0.1131], ["Pd", "4i", 0, 0.5, 0.3717], ["Ga", "1c", 0.5, 0.5, 0], ["Bi", "1d", 0.5, 0.5, 0.5], ["Bi", "2h", 0.5, 0.5, 0.239]], "relaxed_in": "r²SCAN", "starting_structure": "a calculated one from the Alexandria database"}, "ground_state": {"method": "r²SCAN", "program": "dft", "energy_above_hull_meV_per_atom": 16, "magnetic_order": "none"}, "notes_on_the_results": {"notes": ["The free electrons' plasma energy is 3.15 eV (3.4 across c and 2.5 along c). The plasmon is given for light polarised across c, where the crystal conducts best. That polarisation's ε₁ first rises through zero at 0.62 eV, but with an ε₂ of 32 that is too damped to count as a plasmon. That polarisation has no plasmon up to 24 eV.", "Up to 8 eV, the mean ε₂ of the transitions between bands has a local peak of 43 at 1.7 eV. For light polarised across c, the ε₂ of the transitions between bands is already over 1 at 0.3 eV, the lowest energy that is looked at, so no onset is given.", "The absorption of a small sphere of it in water has no strong, clear peak between 0.5 and 5 eV, but rises to 68 μm² per μm³ by 5 eV. The sphere's plasmon needs ε₁ near −3.5 and a small ε₂.", "From 1.78 eV to 1.89 eV, ε₁ is negative for one polarisation and positive for another. But to count as hyperbolic it has to be larger in size than ε₂ in both, and no such range is 0.05 eV wide. Within that stretch it comes nearest at 1.85 eV, where ε is −2.0 + 38i across c and 2.4 + 42i along c."]}, "run_times": {"this_property": ["r²SCAN single point with independent-particle optics (16 atoms, 256 k-points, 128-point k-mesh for the optics, 281 bands, k·p interpolation between the k-points): 3.2 min on 4 vCPUs (AMD EPYC)."]}}